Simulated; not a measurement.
{"formula": "KHS2O7", "space_group": "P2_1/c", "property": "Bader charges", "method": {"name": "r²SCAN, with Bader's analysis of the density", "program": "our DFT code", "known_error": "In our tests on over 100 crystals, our DFT code's and VASP's mean charges of an element differed by 0.01 e in the median, and by about 0.3 e at most, in perchlorates, where our DFT code's match a calculation with all the electrons."}, "notes": ["Sites are numbered by element in the order of the structure's list, and are given only where an element's atoms differ by 0.05 e or more.", "A Bader charge is not an oxidation state: in a salt it's usually smaller, and in an alloy it also counts how the atoms share the space.", "Our own script averages the atoms' charges, and gives any maximum of the density on a bond between two like atoms of a non-metal or metalloid to those atoms.", "The remaining notes are on the crystal's structure and ground state.", "The gap in r²SCAN is typically 20 to 30% too narrow, by our tests."], "structure": {"cell": {"a": 7.229, "b": 10.523, "c": 8.332, "beta": 107.99}, "sites": [["K", "4e", 0.158, 0.2041, 0.0375], ["H", "4e", 0.3971, 0.554, 0.2144], ["S", "4e", 0.1716, 0.5571, 0.8868], ["S", "4e", 0.4076, 0.5986, 0.6696], ["O", "4e", 0.0083, 0.6286, 0.7845], ["O", "4e", 0.1789, 0.0753, 0.3466], ["O", "4e", 0.2286, 0.5989, 0.5349], ["O", "4e", 0.2211, 0.5871, 0.0652], ["O", "4e", 0.3685, 0.6226, 0.8453], ["O", "4e", 0.4415, 0.1868, 0.8276], ["O", "4e", 0.4831, 0.0394, 0.1834]], "relaxed_in": "r²SCAN", "starting_structure": "a calculated one from the Materials Project"}, "values": {"mean_charges_e": {"K": 0.92, "H": 0.68, "S": 3.96, "O": -1.36}, "charges_of_unlike_sites_e": {"S1": 3.93, "S2": 3.99, "O1": -1.39, "O2": -1.39, "O3": -1.38, "O4": -1.39, "O5": -1.26, "O6": -1.38, "O7": -1.34}, "mean_basin_volumes_Å3": {"K": 20.0, "H": 1.3, "S": 3.8, "O": 17.2}}, "ground_state": {"method": "r²SCAN", "program": "our DFT code", "energy_above_hull_meV_per_atom": 0, "magnetic_order": "none"}, "run_times": {"this_property": ["Our DFT code, r²SCAN single point with Bader charges (44 atoms, 60 k-points): 29 s on 16 vCPUs (AMD EPYC)."]}}